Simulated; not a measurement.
{"formula": "VCrMnSi", "space_group": "F-43m", "property": "plasma frequency and Fermi velocity", "method": {"name": "r²SCAN", "program": "The DFT code and BoltzTraP2 26.3.1", "known_error": "In our tests on 28 metals, its plasma frequencies missed the measured ones by 13% in the median and were mostly too high, most of all in the magnets Fe and FeSn, at 1.7 and 2.6 times the measured."}, "notes": ["BoltzTraP2 interpolated the bands from 145 irreducible k-points. The sums over the Fermi surface are at 300 K, without spin–orbit coupling. The plasma frequency is Drude's, unscreened. All electrons are taken to have one mean free path λ, which isn't calculated. Correlations that make electrons heavier are left out.", "These are the figures of the magnetic order that is given, and can change much with that order.", "The remaining notes are on the crystal's structure and ground state.", "r²SCAN puts the magnetic metals Cr, Fe and Co too low in energy beside many of their compounds, so one that has been made can seem unstable, most of all where that element is among its competing phases.", "r²SCAN can give a metal moments that are too large, or that the real one lacks, and can choose the wrong order."], "structure": {"cell": {"a": 5.728}, "sites": [["V", "4a", 0, 0, 0], ["Cr", "4c", 0.25, 0.25, 0.25], ["Mn", "4d", 0.75, 0.75, 0.75], ["Si", "4b", 0.5, 0.5, 0.5]], "relaxed_in": "r²SCAN", "starting_structure": "a calculated one from the Open Quantum Materials Database"}, "values": {"plasma_frequency_eV": 3.03, "rms_fermi_velocity_1e5_m_per_s": 2.82, "resistivity_times_mean_free_path_1e-16_ohm_m2": 15.8, "spin_polarisation_of_current_percent": -100}, "ground_state": {"method": "r²SCAN", "program": "dft", "energy_above_hull_meV_per_atom": 16, "magnetic_order": "ferrimagnetic"}, "notes_on_the_results": {"notes": ["The mean plasma frequency is 0.00 eV for the majority spin and 3.03 eV for the minority spin, which add in squares. In these sums the two spins have 0.00 and 0.52 states per eV and atom. With one relaxation time, the current's spin polarisation is 100%, in favour of the minority spin."]}, "run_times": {"this_property": ["r²SCAN single point with band energies, 3 runs (4 atoms, 16×16×16 k-mesh, spin-polarised): from 30 s (bands at 72 k-points) to 43 s (bands at 320 k-points) on 4 vCPUs (Intel Xeon), summing to 1.8 min.", "BoltzTraP2, band interpolation and Boltzmann transport, 2 runs (4 atoms, 6 bands): 4 s (72 irreducible k-points) and 5 s (145 irreducible k-points) on 4 vCPUs (Intel Xeon).", "Together these used 7.6 vCPU-minutes."]}}